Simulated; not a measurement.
{"formula": "Cs2Ag2MgBr6", "space_group": "R-3m", "property": "effective masses", "method": {"name": "r²SCAN+rVV10 without spin–orbit coupling or phonons, as the bare bands' conductivity masses, averaged over each edge's carriers at 300 K", "program": "The DFT code and BoltzTraP2 26.3.1", "known_error": "In our tests against HSE06 with spin–orbit coupling, r²SCAN's mean masses were 8% off for the electrons of 12 semiconductors and 13% off for the holes of nine, which were mostly too light."}, "notes": ["A carrier's mass is the harmonic mean over directions.", "The distance to the next band is the least at one k-point, among the states within 0.1 eV of the edge.", "Spin–orbit coupling splits a degenerate valence top, and can make the holes' density-of-states mass lighter.", "The remaining notes are on the crystal's structure and ground state.", "r²SCAN+rVV10 puts Cu's and Ag's filled d levels too high, so such a compound's gap is typically 1 to 2 eV too narrow, and can close."], "values": {"electron_mass_mₑ": 0.29, "electron_masses_by_direction_mₑ": {"in the ab plane": 0.24, "along c": 0.46}, "electron_density_of_states_mass_mₑ": 0.29, "effective_density_of_conduction_states_at_300_K_per_cm3": 4e+18, "conduction_bottom_at": "Γ", "distance_to_the_next_conduction_band_eV": 1.56, "hole_mass_mₑ": 2.2, "hole_masses_by_direction_mₑ": {"in the ab plane": 1.5, "along c": 46}, "hole_density_of_states_mass_mₑ": 7.2, "effective_density_of_valence_states_at_300_K_per_cm3": 4.8e+20, "valence_top_at": "Γ", "distance_to_the_next_valence_band_eV": 0.0}, "structure": {"cell": {"a": 8.053, "c": 19.495}, "sites": [["Cs", "6c", 0, 0, 0.241], ["Ag", "6c", 0, 0, 0.4263], ["Mg", "3a", 0, 0, 0], ["Br", "18h", 0.1494, 0.8506, 0.0849]], "relaxed_in": "r²SCAN+rVV10", "starting_structure": "a calculated one from the Alexandria database"}, "ground_state": {"method": "r²SCAN+rVV10", "program": "dft", "energy_above_hull_meV_per_atom": 74, "magnetic_order": "none"}, "notes_on_the_results": {"notes": ["Two bands meet at the valence top, to within 5 meV."]}, "run_times": {"this_property": ["r²SCAN+rVV10 single point with band energies, 2 runs (11 atoms, 3×3×3 k-mesh): 8 s (bands at 8 k-points) and 11 s (bands at 26 k-points) on 4 vCPUs (Intel Xeon).", "r²SCAN+rVV10 single point with band energies, 4 runs (11 atoms, 3×3×3 k-mesh): from 13 s (bands at 250 k-points) to 23 s (bands at 150 k-points) on 16 vCPUs (Intel Xeon), summing to 70 s.", "BoltzTraP2, band interpolation and Boltzmann transport (11 atoms, 5 bands, 406 irreducible k-points): 15 s on 4 vCPUs (Intel Xeon).", "Together these used 21 vCPU-minutes."]}}